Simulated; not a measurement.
{"title": "O in place of N, by its depth in InN(10-10)", "sort": "surface segregation", "process": "epitaxy on InN from the vapour, or its doping, pretreatment or contamination", "equation": "O (deep) + N (shallow) → O (shallow) + N (deep)", "surface": "InN(10-10): the unreconstructed m-plane. It is clean.", "series": [{"series": "surface segregation, as the crystal changes (dopant: O; its sublattice: anion sites; face: (10-10); cover: none)", "what_changes": "the crystal", "here": "InN"}, {"series": "surface segregation, as the dopant changes (its sublattice: anion sites; crystal: InN; face: (10-10); cover: none)", "what_changes": "the dopant", "here": "O"}, {"series": "surface segregation, as the face changes (dopant: O; its sublattice: anion sites; crystal: InN; cover: none)", "what_changes": "the face", "here": "(10-10)"}], "method": {"slab": "The slab has 10 atomic layers, and was built at the bulk's r²SCAN+rVV10 lattice constants. Its lowest two layers are held, as is the underside's ending of H. The top's reconstruction and cover were chosen, and weren't tested against others. The dopant was relaxed from the lattice's sites, and from those with four neighbours in the lattice also with one bond stretched. No other form, such as an interstitial, was searched for. For this record DFT relaxed all but the 48 held atoms of the slab's 176 (In₈₀N₇₉H₁₆O), in a periodic cell of 14.15 by 11.41 Å at 90° (1.61 nm²) that is 27.5 Å high.", "dft": "Plane-wave PAW DFT in our DFT code, with a cutoff of 540 eV (around which the plane waves fade out), a 2×2 mesh of k-points shifted from Γ by 0.5 and 0.5 of a step, Gaussian smearing of 0.02 eV and a dipole correction. Structures were converged on r²SCAN+rVV10's own forces, to 0.03 eV/Å unless a doubt says otherwise, by our optimiser, in which a learned potential only chooses the next point. Each energy is then a single point with a search for lower electronic states, magnetic ones included. The values in HSE06-D3(BJ), rev-vdW-DF2 and RPBE are such single points on r²SCAN+rVV10's structures, and not those methods' own minima or saddles. RPBE has no dispersion term, so can put a state that dispersion binds, as it does a large adsorbed molecule, far too high. The values on a finer k-mesh are single points on the same structures.", "search": "Each slab was relaxed by DFT from the built lattice, with no search for rebuilt forms, so a lower form may exist.", "warnings": "The optimiser's points go through the program's interface for dynamics, which can warn of a trajectory's energy whenever the search jumps to an unrelated structure. A real change of electronic state at a given structure shows against its single point, and is then listed as a doubt."}, "known_errors": ["This sort of step missed our check against measurements. Against 6 measured segregation enthalpies on Si(001) and Ge(001), r²SCAN+rVV10 was off by 0.29 eV on average (53% of their mean size), and too low in 4. On the same structures the error was 0.30 eV (53%) in HSE06-D3(BJ), 0.26 eV (47%) in rev-vdW-DF2, 0.28 eV (51%) in RPBE. Of 9 differences over 0.3 eV between those cases, r²SCAN+rVV10 had the right sign in 8, and was off by 0.39 eV (72%) on average. The references are all one laboratory's, from growth that may not have reached equilibrium, and no compound was checked.", "On our structures, mostly of non-metals, VASP's single points repeated 133 of r²SCAN+rVV10's barriers to 0.008 eV on average (1% of their mean size), and 159 reaction energies to 0.012 eV (1%). A finer k-mesh moved such values by under 0.01 eV on average (under 1%), and by 0.17 eV at most.", "Segregation energies can depend more on the k-mesh than that average, where the dopant gives a carrier. A dopant can also give its carrier to the surface's own states, and its energy then needn't have levelled off by the deep reference's layer.", "Energies are electronic ones, extrapolated to no smearing, with no zero-point, thermal or entropy terms and no spin–orbit coupling. They hold for this slab and coverage, and the slab's size wasn't varied for this case."], "values": [{"quantity": "segregation energy to the top atomic layer", "definition": "The neutral slab's energy with the O atom there, less that with it in the sixth atomic layer, so it's negative where the shallower site is favoured. There is one O atom to 161 Å² of the face, so neither state is the dilute bulk's.", "eV": {"r²SCAN+rVV10": -0.82, "HSE06-D3(BJ)": -0.88, "rev-vdW-DF2": -0.69, "RPBE": -0.66, "r²SCAN+rVV10 on a finer k-mesh": -0.67}, "agreement": "The slab's 3 methods with dispersion agree on the sign, and span 0.19 eV, or 23% of r²SCAN+rVV10's value. RPBE, without dispersion, has the same sign as r²SCAN+rVV10."}, {"quantity": "segregation energy to the second atomic layer", "definition": "As for the value before, at this site.", "eV": {"r²SCAN+rVV10": 0.13, "HSE06-D3(BJ)": 0.15, "rev-vdW-DF2": 0.11, "RPBE": 0.14, "r²SCAN+rVV10 on a finer k-mesh": 0.16}, "agreement": "The slab's 3 methods with dispersion agree on the sign, and span 0.04 eV, or 31% of r²SCAN+rVV10's value. RPBE, without dispersion, has the same sign as r²SCAN+rVV10."}, {"quantity": "segregation energy to the third atomic layer", "definition": "As for the value before, at this site.", "eV": {"r²SCAN+rVV10": -0.27, "HSE06-D3(BJ)": -0.3, "rev-vdW-DF2": -0.25, "RPBE": -0.24, "r²SCAN+rVV10 on a finer k-mesh": -0.27}, "agreement": "The slab's 3 methods with dispersion agree on the sign, and span 0.05 eV, or 19% of r²SCAN+rVV10's value. RPBE, without dispersion, has the same sign as r²SCAN+rVV10."}, {"quantity": "segregation energy to the fourth atomic layer", "definition": "As for the value before, at this site.", "eV": {"r²SCAN+rVV10": 0.0, "HSE06-D3(BJ)": 0.0, "rev-vdW-DF2": 0.0, "RPBE": 0.0, "r²SCAN+rVV10 on a finer k-mesh": 0.01}, "agreement": "The slab's 3 methods with dispersion span 0.00 eV."}], "notes": ["HSE06-D3(BJ)'s values are less sure, since the program warned of the state “O in the second atomic layer”, the state “O in the third atomic layer”, the state “O in the fourth atomic layer” and the state “O in the sixth atomic layer” (gap may close).", "In HSE06-D3(BJ) the atoms' moments differ much from r²SCAN+rVV10's in the state “O in the third atomic layer”, the state “O in the fourth atomic layer” and the state “O in the sixth atomic layer”."], "states": {"about": "All of these are r²SCAN+rVV10's, unless a key names another method. An atom's number is its place in the cell, and a bonded neighbour is any atom within about 1.3 times the sum of the covalent radii, which at a saddle can be a mere contact. Atoms' moments are Hirshfeld's. A slab's gap and edges are those of the whole thin slab at its k-points, surface states and underside included, so they aren't the material's own. Those points omit Γ, so they can overstate even the slab's gap, and serve only to compare states. The dipole is the whole cell's, and is positive where its positive end is on top.", "each": [{"state": "O in the top atomic layer", "formula": "In₈₀N₇₉H₁₆O", "forms_relaxed_by_dft": 1, "bonded_neighbours_Å": {"O6": "In27 2.10, In26 2.10, In2 2.12"}, "bader_charges_e": {"O6": -1.29}, "moments_muB": {"cell": 1.0, "In2": 0.42}, "gap_eV": {"r²SCAN+rVV10": 0.32, "HSE06-D3(BJ)": 0.54}, "band_edges_from_the_vacuum_eV": {"r²SCAN+rVV10": {"highest_filled": -4.64, "lowest_empty": -4.32}, "HSE06-D3(BJ)": {"highest_filled": -4.62, "lowest_empty": -4.08}}, "dipole_e_Å": 0.58, "positions_Å": "In2 5.31 2.82 20.99; O6 5.31 4.92 20.68; In26 3.50 5.66 19.92; In27 7.12 5.66 19.92"}, {"state": "O in the second atomic layer", "formula": "In₈₀N₇₉H₁₆O", "forms_relaxed_by_dft": 2, "bonded_neighbours_Å": {"O22": "In2 2.19, In1 2.19, In18 2.21, In34 2.24"}, "bader_charges_e": {"O22": -1.3}, "moments_muB": {"cell": 0.98}, "gap_eV": {"r²SCAN+rVV10": 0.07, "HSE06-D3(BJ)": 0.16}, "band_edges_from_the_vacuum_eV": {"HSE06-D3(BJ)": {"highest_filled": -4.28, "lowest_empty": -4.12}}, "dipole_e_Å": 0.62, "positions_Å": "In1 1.72 2.98 20.75; In2 5.35 2.98 20.75; In18 3.54 -0.06 19.98; O22 3.54 2.15 19.87; In34 3.54 2.88 17.75"}, {"state": "O in the third atomic layer", "formula": "In₈₀N₇₉H₁₆O", "forms_relaxed_by_dft": 2, "bonded_neighbours_Å": {"O38": "In58 2.19, In57 2.19, In34 2.21, In26 2.37"}, "bader_charges_e": {"O38": -1.31}, "gap_eV": {"r²SCAN+rVV10": 0.0, "HSE06-D3(BJ)": 0.09}, "dipole_e_Å": 0.61, "positions_Å": "In26 3.54 5.71 20.11; In34 3.54 2.79 17.83; O38 3.54 4.99 17.85; In57 1.72 5.69 16.85; In58 5.36 5.69 16.85"}, {"state": "O in the fourth atomic layer", "formula": "In₈₀N₇₉H₁₆O", "forms_relaxed_by_dft": 2, "bonded_neighbours_Å": {"O54": "In35 2.21, In34 2.21, In66 2.23, In50 2.24"}, "bader_charges_e": {"O54": -1.31}, "gap_eV": {"r²SCAN+rVV10": 0.0, "HSE06-D3(BJ)": 0.09}, "dipole_e_Å": 0.52, "positions_Å": "In34 3.49 2.87 17.86; In35 7.12 2.87 17.86; In50 5.31 -0.10 16.88; O54 5.31 2.14 16.84; In66 5.31 2.86 14.73"}, {"state": "O in the sixth atomic layer", "formula": "In₈₀N₇₉H₁₆O", "forms_relaxed_by_dft": 2, "bonded_neighbours_Å": {"O86": "In98 2.21, In65 2.23, In66 2.23, In82 2.24"}, "bader_charges_e": {"O86": -1.31}, "gap_eV": {"r²SCAN+rVV10": 0.0, "HSE06-D3(BJ)": 0.08}, "dipole_e_Å": 0.37, "positions_Å": "In65 1.71 2.85 14.84; In66 5.36 2.85 14.84; In82 3.54 -0.10 13.80; O86 3.54 2.14 13.78; In98 3.54 2.85 11.68"}]}, "run_times": ["r²SCAN+rVV10 relaxation in our DFT code, with the learned potential PET-MAD choosing the steps, 9 runs (176 atoms): 471 to 1,481 s each on 32 vCPUs (AMD EPYC, Intel Xeon).", "r²SCAN+rVV10 single point in our DFT code, with a search for lower electronic states, 9 runs (176 atoms): 215 to 803 s each on 32 vCPUs (AMD EPYC, Intel Xeon).", "rev-vdW-DF2 single point in our DFT code, with a search for lower electronic states, 5 runs (176 atoms): 181 to 305 s each on 32 vCPUs (AMD EPYC, AMD EPYC 9755).", "RPBE single point in our DFT code, with a search for lower electronic states, 5 runs (176 atoms): 115 to 658 s each on 32 vCPUs (AMD EPYC, Intel Xeon).", "HSE06-D3(BJ) single point in our DFT code, with a search for lower electronic states, 5 runs (176 atoms): 692 to 1,682 s each on 60 vCPUs (AMD EPYC, Intel Xeon).", "r²SCAN+rVV10 single point in our DFT code, with a search for lower electronic states, 5 runs (176 atoms): 401 to 1,108 s each on 60 vCPUs (AMD EPYC)."]}